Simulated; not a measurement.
{"material": "amorphous Hf₀.₇Si₀.₃O₂ on InGaSb₂", "family": "amorphous insulators on silicon, germanium and other cubic channels", "design": {"channel": "InGaSb2", "host": "Hf", "guest": "Si", "share": 0.3, "nitrogen": 0}, "what": "one periodic stack of amorphous Hf₀.₇Si₀.₃O₂ and InGaSb₂(001), with two interfaces", "formula": "Ga24Hf40In24O126Sb40Si17", "method": "A stack is periodic, with two abrupt interfaces on InGaSb₂(001), and has no native oxide, interlayer, hydrogen or fixed charge. Both of the channel's faces end in Ga and In. The insulator has just enough extra anions to take the electrons of the faces' cut bonds. The channel is an unstrained, ordered cell of eight atoms, and not a random alloy. The insulator was melted and quenched between the faces by the learned potential PET-MAD, with every mass set to 25 u, under restraints that keep the channel whole, its back bonds free of anions, the anions apart and the film unpolarised. Then r²SCAN relaxed it for up to about eight steps at one k-point, with the channel's inner planes held, and lined up the two sides by the potentials at their atoms. The insulator's edges are medians over 6 cells of the glass alone, which PET-MAD quenched and r²SCAN relaxed. They are from PBE0 with 1/ε∞ of exact exchange, in one snapshot of PET-MAD's zero-point and 300 K vibrations. The channel's edges are HSE06's at r²SCAN's lattice, with the valence edge raised as spin–orbit coupling raises r²SCAN's. The code is our DFT code, but for the channel's lattice and spin–orbit shift and the glass's ε∞, which are VASP's.", "check_against_measurements": {"summary": "This method failed its check, against internal photoemission from one group on 12 channels and photoemission from seven groups on silicon. Between channels, a change in the insulator's conduction edge over the channel's valence edge was 0.68 eV off (root mean square), where 0.5 was allowed and predicting no change gives 0.70. A change of insulator was 0.69 eV off for electrons, against 0.64, and 0.87 for holes, against 0.92. Without silica, both were about twice as far off as predicting no change. Against internal photoemission, the conduction edges of insulators other than silica lay 0.5 eV too low on silicon, on average, and 0.5 eV too high on germanium. Barriers for holes were 0.7 eV too high on average, and Al₂O₃'s and HfO₂'s on silicon 0.9 to 2.3 eV too high. Nine of the alloy channels weren't compared, SiGe among them. The channel's gap, which the barrier for electrons subtracts, is unchecked, as are the density, the permittivity and the bonds.", "properties": {}}, "caveats": ["The potential feels no long-range field, and it sets where the ions near the interface end up, and so the interface's dipole. Melting eight pairs again in r²SCAN moved their mean barriers by up to 0.7 eV, and the standard errors leave that out.", "A stack has a gap if r²SCAN gives it over 0.3 eV at its one k-point. The others are averaged in, and the mean is unsound if they are the majority.", "By our own rule, a cell is partly crystallised if its cations' strongest Bragg peak is over half a perfect crystal's. Glassy ones have 0.15 to 0.4 of it, and some lie between.", "The hybrid's gaps of these glasses can miss those of real films by about 2 eV either way. Silica's is 9.9 eV against a measured 8.9 (Afanas'ev and Stesmans, 2000)."], "caution": "Some of these results are doubtful; see the notes after them.", "this_stack": {"electron_barrier_ev": 3.24, "hole_barrier_ev": 3.54, "r2scan_gap_at_one_k_point_ev": 1.017}, "mean_of_all_stacks": {"electron_barrier_ev": 3.314, "hole_barrier_ev": 3.467, "percent_with_a_gap": 90.0}, "partly_crystallised": false, "strongest_bragg_peak_of_the_cations": 0.147, "mean_atom_of_the_channel_faces": {"bonds_to_insulator_anions": 2.0, "bonds_to_insulator_cations": 0.0, "bonds_along_the_face": 0.0, "share_with_under_four_bonds": 0.062}, "largest_force_left_ev_angstrom": 0.06, "quench_ps": 13.8, "structure_from_learned_potential": {"lattice_angstrom": [[12.697, 0.0, 0.0], [0.0, 12.697, 0.0], [0.0, 0.0, 35.773]], "sites_fractional": [["Ga", 0.988, 0.9894, 0.4444], ["In", 0.2979, 0.2757, 0.4437], ["Ga", 0.9877, 0.4921, 0.4367], ["In", 0.2453, 0.7415, 0.4464], ["Ga", 0.5403, 0.0232, 0.4353], ["In", 0.7681, 0.2807, 0.4307], ["Ga", 0.5271, 0.53, 0.4475], ["In", 0.7152, 0.742, 0.4432], ["Sb", 0.1317, 0.375, 0.4018], ["Sb", 0.3924, 0.1264, 0.3976], ["Sb", 0.1224, 0.8788, 0.4019], ["Sb", 0.3874, 0.6274, 0.4016], ["Sb", 0.6095, 0.3898, 0.3974], ["Sb", 0.8925, 0.1267, 0.3986], ["Sb", 0.6256, 0.8783, 0.3921], ["Sb", 0.8825, 0.6404, 0.4011], ["Ga", 0.0083, 0.2518, 0.3558], ["In", 0.2509, 0.0016, 0.3555], ["Ga", 0.0042, 0.7564, 0.3564], ["In", 0.2568, 0.5041, 0.3554], ["Ga", 0.5023, 0.2553, 0.354], ["In", 0.761, 0.0085, 0.353], ["Ga", 0.4995, 0.7488, 0.3545], ["In", 0.7559, 0.5087, 0.3557], ["Sb", 0.1164, 0.125, 0.3106], ["Sb", 0.3836, 0.375, 0.3106], ["Sb", 0.1164, 0.625, 0.3106], ["Sb", 0.3836, 0.875, 0.3106], ["Sb", 0.6164, 0.125, 0.3106], ["Sb", 0.8836, 0.375, 0.3106], ["Sb", 0.6164, 0.625, 0.3106], ["Sb", 0.8836, 0.875, 0.3106], ["Ga", 0.0, 0.0, 0.2662], ["In", 0.25, 0.25, 0.2662], ["Ga", 0.0, 0.5, 0.2662], ["In", 0.25, 0.75, 0.2662], ["Ga", 0.5, 0.0, 0.2662], ["In", 0.75, 0.25, 0.2662], ["Ga", 0.5, 0.5, 0.2662], ["In", 0.75, 0.75, 0.2662], ["Sb", 0.1164, 0.375, 0.2218], ["Sb", 0.3836, 0.125, 0.2218], ["Sb", 0.1164, 0.875, 0.2218], ["Sb", 0.3836, 0.625, 0.2218], ["Sb", 0.6164, 0.375, 0.2218], ["Sb", 0.8836, 0.125, 0.2218], ["Sb", 0.6164, 0.875, 0.2218], ["Sb", 0.8836, 0.625, 0.2218], ["Ga", 0.0, 0.25, 0.1775], ["In", 0.25, 0.0, 0.1775], ["Ga", 0.0, 0.75, 0.1775], ["In", 0.25, 0.5, 0.1775], ["Ga", 0.5, 0.25, 0.1775], ["In", 0.75, 0.0, 0.1775], ["Ga", 0.5, 0.75, 0.1775], ["In", 0.75, 0.5, 0.1775], ["Sb", 0.1164, 0.125, 0.1331], ["Sb", 0.3836, 0.375, 0.1331], ["Sb", 0.1164, 0.625, 0.1331], ["Sb", 0.3836, 0.875, 0.1331], ["Sb", 0.6164, 0.125, 0.1331], ["Sb", 0.8836, 0.375, 0.1331], ["Sb", 0.6164, 0.625, 0.1331], ["Sb", 0.8836, 0.875, 0.1331], ["Ga", 0.9938, 0.008, 0.0875], ["In", 0.2409, 0.258, 0.0881], ["Ga", 0.9985, 0.5067, 0.0896], ["In", 0.2441, 0.7541, 0.0854], ["Ga", 0.4906, 0.0077, 0.0897], ["In", 0.7419, 0.2534, 0.0865], ["Ga", 0.5043, 0.4923, 0.0912], ["In", 0.7378, 0.7632, 0.0901], ["Sb", 0.106, 0.3861, 0.0423], ["Sb", 0.3635, 0.1197, 0.0462], ["Sb", 0.0966, 0.8841, 0.0394], ["Sb", 0.3886, 0.6104, 0.0486], ["Sb", 0.6056, 0.3772, 0.0407], ["Sb", 0.8697, 0.1264, 0.0409], ["Sb", 0.602, 0.8825, 0.0452], ["Sb", 0.8747, 0.6352, 0.0512], ["Ga", 0.9425, 0.2978, 0.0046], ["In", 0.1901, 0.0452, 0.9984], ["Ga", 0.9402, 0.7816, 0.0026], ["In", 0.2835, 0.4666, 0.0003], ["Ga", 0.4652, 0.2567, 0.0028], ["In", 0.7406, 0.986, 0.9963], ["Ga", 0.5289, 0.7156, 0.0079], ["In", 0.7375, 0.5278, 0.0043], ["Si", 0.5605, 0.0894, 0.9403], ["O", 0.4151, 0.7509, 0.8147], ["Hf", 0.1233, 0.462, 0.6533], ["Si", 0.2096, 0.0299, 0.6365], ["O", 0.6067, 0.9264, 0.709], ["O", 0.0571, 0.5042, 0.7646], ["Si", 0.2972, 0.3313, 0.799], ["O", 0.9556, 0.6664, 0.6955], ["O", 0.4918, 0.8543, 0.536], ["Hf", 0.7013, 0.932, 0.7606], ["O", 0.3564, 0.3329, 0.9767], ["Si", 0.9888, 0.9472, 0.6446], ["O", 0.9697, 0.3471, 0.7297], ["O", 0.8547, 0.3567, 0.5579], ["O", 0.4845, 0.9236, 0.4652], ["O", 0.6326, 0.1217, 0.4539], ["Hf", 0.7177, 0.3203, 0.5755], ["O", 0.086, 0.6045, 0.6238], ["O", 0.4476, 0.8828, 0.6115], ["O", 0.3029, 0.5983, 0.7802], ["O", 0.3687, 0.0302, 0.7391], ["Hf", 0.8476, 0.0417, 0.5753], ["O", 0.3577, 0.5162, 0.7123], ["Hf", 0.3191, 0.2183, 0.9347], ["O", 0.5403, 0.2381, 0.8393], ["Si", 0.0653, 0.2154, 0.9443], ["O", 0.4464, 0.8296, 0.6798], ["Hf", 0.6505, 0.5359, 0.7285], ["O", 0.9866, 0.7073, 0.9632], ["O", 0.6689, 0.6898, 0.5667], ["Hf", 0.7966, 0.3936, 0.838], ["O", 0.9467, 0.092, 0.7229], ["Hf", 0.9641, 0.6929, 0.6417], ["O", 0.1432, 0.0882, 0.8671], ["Si", 0.3272, 0.7229, 0.7846], ["Si", 0.3558, 0.4631, 0.5958], ["O", 0.1911, 0.8848, 0.8506], ["O", 0.8456, 0.9147, 0.7433], ["Si", 0.9549, 0.9654, 0.729], ["O", 0.6925, 0.0797, 0.7672], ["O", 0.3551, 0.5754, 0.5745], ["Hf", 0.4739, 0.8543, 0.9194], ["Hf", 0.6893, 0.1411, 0.5043], ["O", 0.3912, 0.3873, 0.8205], ["O", 0.2477, 0.7749, 0.591], ["O", 0.1348, 0.5996, 0.5396], ["O", 0.6915, 0.6116, 0.7743], ["Hf", 0.4456, 0.376, 0.7191], ["O", 0.5488, 0.8807, 0.7758], ["O", 0.1222, 0.7082, 0.8932], ["O", 0.1404, 0.5273, 0.702], ["Hf", 0.033, 0.2096, 0.7073], ["O", 0.4329, 0.0541, 0.835], ["O", 0.9843, 0.0959, 0.5578], ["O", 0.6218, 0.6259, 0.4674], ["Si", 0.0463, 0.0378, 0.8912], ["O", 0.4242, 0.7462, 0.9722], ["O", 0.6463, 0.5721, 0.6283], ["O", 0.0921, 0.9453, 0.9185], ["O", 0.5648, 0.6385, 0.702], ["O", 0.677, 0.0863, 0.9579], ["Hf", 0.4845, 0.3518, 0.5267], ["Hf", 0.3183, 0.8267, 0.637], ["O", 0.6492, 0.6607, 0.9883], ["O", 0.0357, 0.0587, 0.4855], ["O", 0.6531, 0.9967, 0.5215], ["O", 0.8858, 0.9994, 0.6259], ["O", 0.7934, 0.5731, 0.9452], ["O", 0.82, 0.7837, 0.894], ["O", 0.5323, 0.8811, 0.87], ["Hf", 0.8602, 0.8669, 0.8506], ["Hf", 0.6533, 0.5718, 0.5235], ["O", 0.2501, 0.9411, 0.6661], ["Hf", 0.3811, 0.9671, 0.567], ["O", 0.9745, 0.9151, 0.6878], ["O", 0.8442, 0.4022, 0.9892], ["O", 0.75, 0.3745, 0.6292], ["Si", 0.0633, 0.6145, 0.5028], ["O", 0.2959, 0.2055, 0.8005], ["O", 0.2317, 0.4636, 0.6111], ["O", 0.4339, 0.4602, 0.6312], ["Hf", 0.9639, 0.5259, 0.7177], ["O", 0.2161, 0.0039, 0.7979], ["O", 0.9276, 0.3337, 0.8187], ["O", 0.3314, 0.941, 0.8973], ["O", 0.4896, 0.1914, 0.9559], ["O", 0.8178, 0.8394, 0.9788], ["O", 0.5793, 0.4181, 0.6895], ["O", 0.6129, 0.786, 0.9307], ["Si", 0.4811, 0.1445, 0.8619], ["O", 0.7279, 0.8787, 0.8148], ["O", 0.3677, 0.1805, 0.8827], ["Si", 0.2544, 0.2243, 0.675], ["Hf", 0.2224, 0.5003, 0.7515], ["Si", 0.3181, 0.702, 0.9521], ["O", 0.58, 0.2806, 0.6117], ["O", 0.2114, 0.7731, 0.7833], ["Hf", 0.885, 0.3826, 0.5041], ["Hf", 0.5801, 0.1227, 0.6024], ["O", 0.7821, 0.5136, 0.5106], ["O", 0.8412, 0.0934, 0.5124], ["Hf", 0.0998, 0.6349, 0.9387], ["O", 0.5224, 0.2689, 0.7547], ["Hf", 0.211, 0.6286, 0.5854], ["O", 0.1936, 0.1486, 0.7059], ["Hf", 0.5421, 0.3654, 0.8076], ["Hf", 0.245, 0.109, 0.7608], ["O", 0.3586, 0.7643, 0.4857], ["Hf", 0.2023, 0.8413, 0.9045], ["O", 0.9763, 0.3057, 0.9529], ["Si", 0.6962, 0.5855, 0.8189], ["O", 0.0042, 0.5027, 0.4904], ["Hf", 0.6491, 0.8689, 0.5502], ["O", 0.8835, 0.3943, 0.4447], ["Hf", 0.4127, 0.6606, 0.6987], ["O", 0.0045, 0.1351, 0.9165], ["O", 0.8238, 0.894, 0.5553], ["O", 0.2661, 0.5824, 0.9555], ["O", 0.1011, 0.215, 0.7634], ["O", 0.9732, 0.8112, 0.8203], ["O", 0.1289, 0.6438, 0.4658], ["O", 0.7618, 0.2833, 0.4895], ["Hf", 0.0385, 0.3472, 0.7831], ["O", 0.6183, 0.4452, 0.5617], ["O", 0.0823, 0.0349, 0.6397], ["O", 0.3093, 0.3624, 0.7535], ["O", 0.1595, 0.3131, 0.6708], ["Hf", 0.8853, 0.4437, 0.9353], ["Si", 0.7018, 0.6764, 0.6122], ["O", 0.3488, 0.7402, 0.9098], ["Hf", 0.5628, 0.8061, 0.8265], ["Hf", 0.7515, 0.7325, 0.9414], ["Hf", 0.8365, 0.3507, 0.6751], ["O", 0.8299, 0.6686, 0.6165], ["O", 0.5262, 0.4819, 0.4978], ["O", 0.6459, 0.6814, 0.8412], ["Si", 0.968, 0.132, 0.5139], ["Si", 0.4152, 0.8718, 0.4975], ["O", 0.8963, 0.8894, 0.4626], ["O", 0.3799, 0.7595, 0.7427], ["O", 0.5382, 0.465, 0.759], ["O", 0.0118, 0.8326, 0.6254], ["Hf", 0.5738, 0.9041, 0.6496], ["O", 0.3649, 0.2753, 0.6863], ["O", 0.8147, 0.3812, 0.8913], ["O", 0.6601, 0.7806, 0.6333], ["O", 0.3823, 0.3698, 0.567], ["O", 0.2523, 0.9838, 0.5971], ["O", 0.2821, 0.0881, 0.9549], ["O", 0.9821, 0.2547, 0.5045], ["O", 0.8043, 0.4893, 0.7128], ["O", 0.3159, 0.679, 0.6561], ["O", 0.0524, 0.9417, 0.7562], ["O", 0.3938, 0.303, 0.4866], ["O", 0.4997, 0.9806, 0.9498], ["Hf", 0.4572, 0.9072, 0.7313], ["O", 0.599, 0.2434, 0.5355], ["O", 0.8156, 0.5449, 0.8278], ["O", 0.5506, 0.0602, 0.6503], ["Hf", 0.2826, 0.0259, 0.8532], ["O", 0.5612, 0.1075, 0.8949], ["O", 0.4569, 0.0969, 0.5713], ["Hf", 0.5864, 0.4307, 0.634], ["O", 0.1722, 0.2678, 0.9277], ["O", 0.9477, 0.99, 0.8664], ["O", 0.0837, 0.1643, 0.9855], ["O", 0.7078, 0.3165, 0.7952], ["Hf", 0.8764, 0.8195, 0.5096], ["O", 0.9738, 0.7022, 0.513], ["O", 0.2606, 0.1478, 0.639], ["O", 0.744, 0.2658, 0.7077], ["O", 0.6427, 0.962, 0.5958], ["O", 0.0216, 0.5073, 0.9254], ["Hf", 0.6737, 0.2238, 0.7527], ["O", 0.3311, 0.9552, 0.5152], ["O", 0.7357, 0.1559, 0.5801], ["O", 0.185, 0.3945, 0.8029], ["O", 0.2104, 0.7698, 0.9597], ["O", 0.634, 0.475, 0.8322], ["O", 0.9407, 0.2444, 0.6642], ["Hf", 0.1089, 0.8726, 0.8027], ["O", 0.7305, 0.7725, 0.5025], ["O", 0.9676, 0.4626, 0.6646]]}, "structure_after_r2scan": {"lattice_angstrom": [[12.697, 0.0, 0.0], [0.0, 12.697, 0.0], [0.0, 0.0, 35.773]], "sites_fractional": [["Ga", 0.9961, 0.9877, 0.4437], ["In", 0.2928, 0.266, 0.4454], ["Ga", 0.9915, 0.4898, 0.4365], ["In", 0.2488, 0.7348, 0.4461], ["Ga", 0.5399, 0.0132, 0.4334], ["In", 0.7744, 0.2797, 0.4294], ["Ga", 0.5291, 0.5207, 0.4491], ["In", 0.7092, 0.7341, 0.4435], ["Sb", 0.1333, 0.3718, 0.4023], ["Sb", 0.3919, 0.1226, 0.3983], ["Sb", 0.1259, 0.8735, 0.402], ["Sb", 0.3925, 0.6234, 0.4023], ["Sb", 0.6101, 0.3849, 0.3981], ["Sb", 0.8963, 0.1239, 0.3982], ["Sb", 0.6288, 0.8719, 0.3908], ["Sb", 0.8833, 0.6394, 0.4026], ["Ga", 0.0089, 0.2519, 0.3552], ["In", 0.2503, 0.0001, 0.3554], ["Ga", 0.0033, 0.7557, 0.3562], ["In", 0.2576, 0.5034, 0.3558], ["Ga", 0.5001, 0.2527, 0.3541], ["In", 0.7617, 0.0084, 0.3528], ["Ga", 0.4988, 0.7476, 0.3537], ["In", 0.7557, 0.5088, 0.3561], ["Sb", 0.1164, 0.125, 0.3106], ["Sb", 0.3836, 0.375, 0.3106], ["Sb", 0.1164, 0.625, 0.3106], ["Sb", 0.3836, 0.875, 0.3106], ["Sb", 0.6164, 0.125, 0.3106], ["Sb", 0.8836, 0.375, 0.3106], ["Sb", 0.6164, 0.625, 0.3106], ["Sb", 0.8836, 0.875, 0.3106], ["Ga", 0.0, 0.0, 0.2662], ["In", 0.25, 0.25, 0.2662], ["Ga", 0.0, 0.5, 0.2662], ["In", 0.25, 0.75, 0.2662], ["Ga", 0.5, 0.0, 0.2662], ["In", 0.75, 0.25, 0.2662], ["Ga", 0.5, 0.5, 0.2662], ["In", 0.75, 0.75, 0.2662], ["Sb", 0.1164, 0.375, 0.2218], ["Sb", 0.3836, 0.125, 0.2218], ["Sb", 0.1164, 0.875, 0.2218], ["Sb", 0.3836, 0.625, 0.2218], ["Sb", 0.6164, 0.375, 0.2218], ["Sb", 0.8836, 0.125, 0.2218], ["Sb", 0.6164, 0.875, 0.2218], ["Sb", 0.8836, 0.625, 0.2218], ["Ga", 0.0, 0.25, 0.1775], ["In", 0.25, 0.0, 0.1775], ["Ga", 0.0, 0.75, 0.1775], ["In", 0.25, 0.5, 0.1775], ["Ga", 0.5, 0.25, 0.1775], ["In", 0.75, 0.0, 0.1775], ["Ga", 0.5, 0.75, 0.1775], ["In", 0.75, 0.5, 0.1775], ["Sb", 0.1164, 0.125, 0.1331], ["Sb", 0.3836, 0.375, 0.1331], ["Sb", 0.1164, 0.625, 0.1331], ["Sb", 0.3836, 0.875, 0.1331], ["Sb", 0.6164, 0.125, 0.1331], ["Sb", 0.8836, 0.375, 0.1331], ["Sb", 0.6164, 0.625, 0.1331], ["Sb", 0.8836, 0.875, 0.1331], ["Ga", 0.9956, 0.006, 0.0874], ["In", 0.2421, 0.2567, 0.0881], ["Ga", 0.9996, 0.5062, 0.0895], ["In", 0.2445, 0.753, 0.0855], ["Ga", 0.4932, 0.0048, 0.0897], ["In", 0.7434, 0.2504, 0.0863], ["Ga", 0.5046, 0.4913, 0.091], ["In", 0.7388, 0.7619, 0.0902], ["Sb", 0.1061, 0.3841, 0.042], ["Sb", 0.3658, 0.1167, 0.0465], ["Sb", 0.0975, 0.879, 0.0397], ["Sb", 0.3873, 0.6085, 0.0483], ["Sb", 0.6054, 0.3739, 0.0404], ["Sb", 0.8712, 0.1225, 0.0405], ["Sb", 0.6034, 0.8798, 0.0445], ["Sb", 0.8725, 0.6303, 0.0511], ["Ga", 0.9434, 0.2938, 0.005], ["In", 0.1945, 0.0404, 0.9998], ["Ga", 0.9425, 0.7736, 0.0029], ["In", 0.285, 0.46, 0.0007], ["Ga", 0.4668, 0.251, 0.0024], ["In", 0.745, 0.9806, 0.9956], ["Ga", 0.5305, 0.7117, 0.0076], ["In", 0.7376, 0.5216, 0.0035], ["Si", 0.5619, 0.0823, 0.94], ["O", 0.4223, 0.7368, 0.8127], ["Hf", 0.126, 0.4497, 0.6502], ["Si", 0.2155, 0.0192, 0.6351], ["O", 0.6114, 0.9137, 0.708], ["O", 0.0617, 0.4955, 0.7618], ["Si", 0.3015, 0.3219, 0.7964], ["O", 0.966, 0.6576, 0.6923], ["O", 0.4973, 0.8481, 0.5352], ["Hf", 0.7058, 0.9199, 0.7589], ["O", 0.3571, 0.3263, 0.977], ["Si", 0.9953, 0.938, 0.6425], ["O", 0.9741, 0.3374, 0.7272], ["O", 0.8617, 0.3474, 0.5576], ["O", 0.4969, 0.9069, 0.464], ["O", 0.6323, 0.1111, 0.4527], ["Hf", 0.7258, 0.3086, 0.5748], ["O", 0.0945, 0.5946, 0.622], ["O", 0.4537, 0.8749, 0.6099], ["O", 0.3015, 0.5877, 0.7793], ["O", 0.3708, 0.0129, 0.7401], ["Hf", 0.8552, 0.035, 0.5727], ["O", 0.3645, 0.5087, 0.7112], ["Hf", 0.3203, 0.2115, 0.9349], ["O", 0.5399, 0.23, 0.8389], ["Si", 0.0668, 0.2072, 0.9451], ["O", 0.4505, 0.8187, 0.6778], ["Hf", 0.6556, 0.5252, 0.7262], ["O", 0.995, 0.6955, 0.9656], ["O", 0.6729, 0.6818, 0.5669], ["Hf", 0.7997, 0.3823, 0.837], ["O", 0.9554, 0.0814, 0.7212], ["Hf", 0.9734, 0.6844, 0.6388], ["O", 0.1456, 0.0794, 0.8685], ["Si", 0.3335, 0.7108, 0.7827], ["Si", 0.3638, 0.451, 0.5956], ["O", 0.1952, 0.8749, 0.8498], ["O", 0.8508, 0.9056, 0.7419], ["Si", 0.9605, 0.9545, 0.7268], ["O", 0.6967, 0.067, 0.7663], ["O", 0.3644, 0.5611, 0.5728], ["Hf", 0.4754, 0.8461, 0.9187], ["Hf", 0.6955, 0.1355, 0.501], ["O", 0.3945, 0.3787, 0.8181], ["O", 0.2584, 0.7654, 0.5876], ["O", 0.1425, 0.591, 0.5392], ["O", 0.6947, 0.5986, 0.7729], ["Hf", 0.4525, 0.3676, 0.7165], ["O", 0.5536, 0.8675, 0.7742], ["O", 0.1221, 0.6982, 0.8933], ["O", 0.1476, 0.512, 0.6988], ["Hf", 0.0397, 0.1999, 0.705], ["O", 0.4335, 0.0452, 0.835], ["O", 0.9919, 0.0909, 0.5563], ["O", 0.6207, 0.618, 0.4703], ["Si", 0.0473, 0.0291, 0.8919], ["O", 0.4276, 0.7395, 0.971], ["O", 0.6564, 0.5635, 0.6285], ["O", 0.0931, 0.9343, 0.9183], ["O", 0.5705, 0.6305, 0.701], ["O", 0.6788, 0.0798, 0.9573], ["Hf", 0.4872, 0.3358, 0.5268], ["Hf", 0.324, 0.818, 0.6344], ["O", 0.6506, 0.6562, 0.9882], ["O", 0.0459, 0.0592, 0.484], ["O", 0.6611, 0.9965, 0.5236], ["O", 0.8935, 0.9892, 0.6231], ["O", 0.7955, 0.566, 0.945], ["O", 0.8235, 0.7769, 0.8933], ["O", 0.5325, 0.8685, 0.8688], ["Hf", 0.8636, 0.8595, 0.85], ["Hf", 0.6526, 0.5594, 0.5254], ["O", 0.2551, 0.9303, 0.6647], ["Hf", 0.3879, 0.9606, 0.5652], ["O", 0.9773, 0.9049, 0.6854], ["O", 0.8451, 0.3967, 0.9891], ["O", 0.7567, 0.3637, 0.6284], ["Si", 0.0693, 0.6072, 0.5028], ["O", 0.3013, 0.1962, 0.798], ["O", 0.2405, 0.4528, 0.6107], ["O", 0.4415, 0.454, 0.6312], ["Hf", 0.9696, 0.5176, 0.7149], ["O", 0.2112, 0.0002, 0.7985], ["O", 0.9313, 0.3275, 0.8165], ["O", 0.3319, 0.9325, 0.8978], ["O", 0.4914, 0.1842, 0.9559], ["O", 0.8211, 0.8319, 0.9783], ["O", 0.5863, 0.4091, 0.6876], ["O", 0.6162, 0.7812, 0.9304], ["Si", 0.481, 0.1367, 0.8616], ["O", 0.7312, 0.868, 0.8138], ["O", 0.3682, 0.1717, 0.8827], ["Si", 0.2597, 0.2136, 0.6731], ["Hf", 0.227, 0.4893, 0.7491], ["Si", 0.3215, 0.6939, 0.9511], ["O", 0.5872, 0.2685, 0.6117], ["O", 0.2213, 0.7688, 0.7821], ["Hf", 0.8899, 0.378, 0.5038], ["Hf", 0.5891, 0.1121, 0.6019], ["O", 0.7827, 0.5054, 0.5126], ["O", 0.8486, 0.09, 0.511], ["Hf", 0.104, 0.624, 0.9387], ["O", 0.5268, 0.2588, 0.7529], ["Hf", 0.2223, 0.6188, 0.5843], ["O", 0.2009, 0.1382, 0.7045], ["Hf", 0.545, 0.3544, 0.8056], ["Hf", 0.2475, 0.0977, 0.7598], ["O", 0.358, 0.7594, 0.4871], ["Hf", 0.2029, 0.8308, 0.9035], ["O", 0.9774, 0.2977, 0.9535], ["Si", 0.6998, 0.5736, 0.8175], ["O", 0.008, 0.4967, 0.4909], ["Hf", 0.6555, 0.8624, 0.5481], ["O", 0.8848, 0.3946, 0.445], ["Hf", 0.419, 0.6503, 0.695], ["O", 0.0058, 0.1247, 0.9181], ["O", 0.832, 0.8866, 0.5535], ["O", 0.2696, 0.5743, 0.9555], ["O", 0.1058, 0.2068, 0.7613], ["O", 0.9785, 0.806, 0.8201], ["O", 0.1335, 0.6357, 0.4655], ["O", 0.7665, 0.2786, 0.4885], ["Hf", 0.0412, 0.3392, 0.7803], ["O", 0.6213, 0.4347, 0.5645], ["O", 0.0887, 0.0264, 0.6388], ["O", 0.3172, 0.3535, 0.7513], ["O", 0.1629, 0.3001, 0.6684], ["Hf", 0.887, 0.435, 0.9349], ["Si", 0.7089, 0.6685, 0.6118], ["O", 0.3513, 0.7301, 0.9086], ["Hf", 0.5686, 0.7954, 0.8253], ["Hf", 0.7537, 0.7257, 0.9409], ["Hf", 0.8424, 0.3401, 0.6742], ["O", 0.8374, 0.662, 0.6149], ["O", 0.5297, 0.4667, 0.499], ["O", 0.6488, 0.6688, 0.8402], ["Si", 0.9755, 0.1286, 0.5125], ["Si", 0.4217, 0.8647, 0.4964], ["O", 0.9073, 0.8885, 0.4637], ["O", 0.3861, 0.7437, 0.7406], ["O", 0.5435, 0.454, 0.757], ["O", 0.0236, 0.824, 0.6237], ["Hf", 0.5799, 0.8944, 0.6482], ["O", 0.3693, 0.2665, 0.6844], ["O", 0.8185, 0.373, 0.8903], ["O", 0.6678, 0.77, 0.6346], ["O", 0.3901, 0.3537, 0.5686], ["O", 0.2586, 0.9717, 0.596], ["O", 0.2856, 0.0819, 0.9557], ["O", 0.9881, 0.252, 0.5039], ["O", 0.8111, 0.4812, 0.7114], ["O", 0.3207, 0.6687, 0.6523], ["O", 0.059, 0.9287, 0.7536], ["O", 0.3932, 0.289, 0.488], ["O", 0.5019, 0.9727, 0.9492], ["Hf", 0.4619, 0.8931, 0.73], ["O", 0.6075, 0.2329, 0.5348], ["O", 0.8188, 0.5337, 0.827], ["O", 0.5605, 0.0509, 0.6501], ["Hf", 0.2837, 0.0174, 0.8536], ["O", 0.5621, 0.1004, 0.8946], ["O", 0.4627, 0.0891, 0.5717], ["Hf", 0.5941, 0.4218, 0.6312], ["O", 0.1732, 0.2596, 0.9282], ["O", 0.9481, 0.9832, 0.867], ["O", 0.0867, 0.1572, 0.9864], ["O", 0.7106, 0.3012, 0.7948], ["Hf", 0.8816, 0.811, 0.5081], ["O", 0.9804, 0.695, 0.5134], ["O", 0.2676, 0.1362, 0.6375], ["O", 0.7512, 0.2576, 0.7082], ["O", 0.6495, 0.9495, 0.5956], ["O", 0.0228, 0.4985, 0.9258], ["Hf", 0.6772, 0.2115, 0.7518], ["O", 0.3435, 0.9559, 0.5127], ["O", 0.7451, 0.1473, 0.5821], ["O", 0.1892, 0.3846, 0.7995], ["O", 0.2146, 0.7623, 0.959], ["O", 0.6375, 0.4631, 0.8305], ["O", 0.9446, 0.233, 0.6627], ["Hf", 0.1147, 0.8641, 0.8013], ["O", 0.7318, 0.7747, 0.5013], ["O", 0.9712, 0.4513, 0.6623]]}, "definitions": "The barrier for holes is the channel's valence edge less the insulator's, and that for electrons is the insulator's conduction edge less the channel's. By our own rule, the glass's valence edge passes over one filled level for every 20 anions, which in oxides usually puts it 0.2 to 0.7 eV under the highest, and with nitrogen can put it further. Its conduction edge passes over up to as many empty levels that are spread over fewer than ten atoms.", "notes_on_the_results": {"caveats": ["The channel has next to no gap in this calculation, and any that the real one has would lower the barrier for electrons."]}, "run_times": ["r²SCAN and HSE06 on the channel's crystal in our DFT code (8 atoms): 296 s on 16 vCPUs (Intel Xeon).", "melt, quench and vibrations of the glass with PET-MAD, 6 runs (102 atoms): 1,969 to 2,621 s each on 4 vCPUs (AMD EPYC).", "r²SCAN relaxation of the glass in our DFT code, 6 runs (102 atoms): 174 to 953 s each on 16 vCPUs (AMD EPYC, Intel Xeon).", "levels of the glass in our DFT code, once with HSE06 and twice with dielectric-dependent PBE0, 6 runs (102 atoms): 341 to 704 s each on 16 vCPUs (AMD EPYC, Intel Xeon).", "melt and quench of the insulator on the channel with PET-MAD, 10 runs (271 atoms): 884 to 1,641 s each on 16 vCPUs (AMD EPYC, Intel Xeon).", "r²SCAN relaxation of the stack in our DFT code, 10 runs (271 atoms): 520 to 1,598 s each on 16 vCPUs (AMD EPYC, Intel Xeon)."]}